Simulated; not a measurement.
{"formula": "LaB2O4Br", "space_group": "P-1", "property": "refractive index and optical absorption", "method": {"name": "r²SCAN by independent particles, moved to HSE06's gap, without excitons, local fields, phonons or spin–orbit coupling", "program": "dft", "known_error": "In our tests on 54 crystals with direct gaps over 1.2 eV, it missed the refractive index measured below the gap by 3% on average, while Abbe numbers were about a quarter too high, and absorption near the edge was often only half the measured."}, "notes": ["r²SCAN misplaces the f levels of La, so the transitions from or to them are unreliable.", "The remaining notes are on the crystal's structure and ground state.", "The gap in r²SCAN is typically 20 to 30% too narrow, by our tests."], "caution": "Some of these results are doubtful; see the notes after them.", "values": {"refractive_index_at_long_wavelengths": 1.8, "electronic_permittivity": 3.25, "refractive_index_at_589_nm": 1.83, "refractive_index_at_589_nm_by_polarisation": {"at 35° from c": 1.81, "at 52° from a": 1.83, "at 39° from a": 1.84}, "birefringence_at_long_wavelengths": 0.031, "birefringence_at_589_nm": 0.031, "abbe_number": 49, "onset_of_direct_absorption_at_1_per_μm_eV": 5.53, "onset_above_band_gap_eV": 0.03, "onset_of_direct_absorption_at_10_per_μm_eV": 6.63, "direct_absorption_at_589_nm_per_μm": 0, "efficiency_of_an_ideal_solar_cell_0.5_μm_thick_by_direct_absorption_percent": 0.0}, "structure": {"cell": {"a": 4.245, "b": 6.662, "c": 8.508, "alpha": 81.87, "beta": 89.4, "gamma": 72.08}, "sites": [["La", "2i", 0.2149, 0.0326, 0.2135], ["B", "2i", 0.1647, 0.3511, 0.8597], ["B", "2i", 0.4389, 0.4371, 0.1838], ["O", "2i", 0.1012, 0.4645, 0.1683], ["O", "2i", 0.1608, 0.1552, 0.9217], ["O", "2i", 0.3646, 0.7629, 0.7997], ["O", "2i", 0.4754, 0.3766, 0.8295], ["Br", "2i", 0.1438, 0.2143, 0.5429]], "relaxed_in": "r²SCAN", "starting_structure": "a calculated one from the Open Quantum Materials Database"}, "ground_state": {"method": "r²SCAN", "program": "dft", "energy_above_hull_meV_per_atom": 0, "magnetic_order": "none"}, "notes_on_the_results": {"notes": ["Every transition is moved up by 1.54 eV, which makes the least direct gap 5.51 eV, as in HSE06. That is also its band gap, to within 0.02 eV.", "The transition across r²SCAN's least direct gap, at Γ, is weak: its Kane energy 2|p|²/m is 0.02 eV, as a mean over polarisations. The first transition at that point whose mean Kane energy is 1 eV or more lies 1.59 eV higher.", "The polarisations' onsets lie close together: their spread, from where one reaches 1 per μm to where all do, is 0.07 eV.", "Up to 13 eV, the mean ε₂, smoothed by 0.1 eV, has a peak of 4.6 at 8.6 eV.", "Spin–orbit coupling, which is left out, narrows the band gap by 0.08 eV, and may move the onsets by as much.", "The onsets share the error of HSE06's gap. In our tests on crystals other than halides to which it gave 4 to 6 eV, HSE06 missed 14 measured band gaps by 0.4 eV on average, nearly always too narrow, and 28 edges of absorption by as much, either way."]}, "run_times": {"this_property": ["HSE06 single point with band energies (16 atoms, 30 k-points, bands at 8 k-points): 27 s on 16 vCPUs (Intel Xeon).", "r²SCAN single point with independent-particle optics (16 atoms, 80 k-points, 40-point k-mesh for the optics, 121 bands, k·p interpolation between the k-points): 57 s on 4 vCPUs (Intel Xeon).", "r²SCAN single point with independent-particle optics (16 atoms, 80 k-points, 1 k-point for the optics, 53 empty bands): 32 s on 4 vCPUs (Intel Xeon).", "Together these used 13 vCPU-minutes."]}}